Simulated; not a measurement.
{"formula": "YAu2In", "space_group": "Fm-3m", "property": "electron–phonon coupling and superconductivity", "method": {"name": "Harmonic phonons and their coupling to the electrons by linear response in r²SCAN, without spin–orbit coupling, and then the isotropic Eliashberg equations, with an assumed μ* of 0.13, the conventional value (arXiv:cond-mat/9604124), which we take at the phonons' root mean square energy", "program": "dft", "known_error": "In our tests on 39 superconductors it gave 0.3 to 5.5 times the measured transition temperature, and typically 1.3 times, on 20 its λ was typically 1.5 times the value inferred from experiment, and a few metals that hardly superconduct, or don't, got transitions of up to 12 K."}, "notes": ["The mesh of phonons stands for a supercell 12 Å wide. The electrons' smearing of 0.4 eV, with which the phonons were calculated, can hide a weak charge-density wave. For the sums over the Fermi surface, the phonons and their coupling were interpolated onto a much denser mesh.", "Spin–orbit coupling is left out, which may matter with Au.", "Our own script gets the gap at 0 K, which is Δ and not 2Δ, from the isotropic transition by Mitrović's fit, the coherence length from that gap, and the penetration depth from λ and the plasma energy, as means over directions for a crystal without defects."], "values": {"electron_phonon_coupling_lambda": 0.72, "lambda_by_the_element_that_moves": {"Y": 0.11, "Au": 0.51, "In": 0.11}, "three_lowest_branches_share_of_lambda_percent": 63, "most_strongly_coupled_share_of_the_zone_that_gives_half_of_lambda_percent": 41, "superconducting_temperature_K": 1.7, "superconducting_temperature_at_other_mu_star_K": {"0.10": 2.3, "0.16": 1.3}, "superconducting_temperature_anisotropic_K": 1.8, "superconducting_temperature_by_mcmillans_formula_K": 2.0, "superconducting_temperature_by_allen_and_dynes_formula_K": 2.0, "superconducting_gap_meV": 0.27, "gap_spread_percent": 42, "london_penetration_depth_nm": 40, "coherence_length_nm": 410, "sommerfeld_coefficient_with_phonon_enhancement_mJ_per_K2_per_mol_of_formula_units": 6.3, "states_of_both_spins_at_fermi_level_per_eV_per_atom": 0.39, "plasma_energy_eV": 6.4, "root_mean_square_fermi_speed_1e6_m_per_s": 0.92, "coupling_weighted_logarithmic_mean_phonon_energy_meV": 5.7, "coupling_weighted_root_mean_square_phonon_energy_meV": 8.5, "lambda_times_mean_square_phonon_energy_meV2": 52, "phonon_energy_below_which_half_of_lambda_lies_meV": 4.9, "highest_phonon_energy_meV": 20}, "structure": {"cell": {"a": 6.951}, "sites": [["Y", "4a", 0, 0, 0], ["Au", "8c", 0.25, 0.25, 0.25], ["In", "4b", 0.5, 0.5, 0.5]], "relaxed_in": "r²SCAN", "starting_structure": "a measured one from the Crystallography Open Database"}, "ground_state": {"method": "r²SCAN", "program": "dft", "energy_above_hull_meV_per_atom": 0, "magnetic_order": "none"}, "notes_on_the_results": {"notes": ["The anisotropic transition temperature is from equations that let the gap vary over the Fermi surface, and follow the density of states away from the Fermi level. At a quarter of that temperature, the middle 90% of the states at the Fermi level have gaps of 0.20 to 0.32 meV, a spread of 42% of their mean.", "With an eighth of the points on the mesh for the Fermi surface, λ comes out 2% higher, and the transition within 0.1 K. The full mesh's density of states is within 3% of the converged one. The phonons' own mesh wasn't refined. At q = (0.5, 0.5, 0.5) in the reciprocal axes of the cell that is given, where a distortion would double the primitive cell, the phonons are merely interpolated, so an instability there could be missed."]}, "run_times": {"this_property": ["r²SCAN single point (4 atoms, 5×5×5 k-mesh): 2 s on 4 vCPUs (Intel Xeon 6975P-C).", "r²SCAN relaxation, 2 runs (4 atoms, 4 steps): 5 s (432 k-points) and 14 s (14×14×14 k-mesh) on 4 vCPUs.", "r²SCAN DFPT electron–phonon coupling with its ground state, Boltzmann resistivity and Eliashberg equations (4 atoms, 432 k-points, 16-point q-mesh, 8,192-point fine k- and q-mesh): 5.2 min on 16 vCPUs (AMD EPYC).", "Together these used 84 vCPU-minutes."]}}